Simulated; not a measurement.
{"what": "Decomposition of BF3 in the gas", "formula": "BF3", "about": "The first step by which one uncharged molecule falls into two, in the gas, which competes with atomic layer deposition. Routes of several steps, chains of radicals, reactions between molecules and those on surfaces weren't searched, and any of them can be far faster. The molecule is a precursor, a co-reactant or a possible by-product of a cycle that deposits a conductor, and may never have been made. Formulas show which atoms are joined, and no multiple bonds.", "method": {"program": "The DFT code, in Gaussian basis sets, with all electrons and scalar relativity (X2C), but for the values that are marked as in plane waves.", "search": "The learned potential OrbMol-v2 searched each species' shapes, conformers and spins. It also ranked the breaking of every bond outside a ring, and the usual eliminations, in which an atom or group moves through a ring of up to six to another that then leaves. It sought the saddles of up to six with low products. DFT followed the loss of each ligand from a metal, and what the potential found likeliest of the rest. Retro-ene steps, those that break two bonds of a ring, and most within one alkyl group weren't searched.", "structures": "The lowest few forms of each low spin, and the saddles, were relaxed in PBE0-D3(BJ), which also gave the harmonic vibrations. That used x2c-TZVPPall on C and H, and the energies' basis on other atoms.", "energies": "Single points on those structures, each with a search for lower electronic states, in x2c-TZVPPall (quadruple zeta from K on) with added diffuse functions, and with no counterpoise correction. Open shells are unrestricted, and so is a singlet where that lowers it. Each species has the spin that is lowest in ωB97M-V, which is the main method, and a saddle has the molecule's. ωB97M(2) is a double hybrid, which can fail badly for a partly filled d shell.", "CCSD(T)": "On restricted Hartree–Fock orbitals, in x2c-TZVPPall, plus MP2's change on going to x2c-QZVPPall with added diffuse functions. Hf to Hg instead have cc-pwCVTZ-PP and cc-pwCVQZ-PP, with core potentials. The valence is correlated, with any shells just under it. It isn't extrapolated to a complete basis.", "plane_waves": "Four functionals that are used on metals' surfaces are shown for comparison, and enter no rate. They are PAW single points on the same structures and spins, with 10 Å or more between periodic images, and cutoffs centred on 510 or 570 eV. RPBE has no dispersion, and optB88-vdW is close kin to rev-vdW-DF2, so their agreement shows little.", "thermal_terms": "An ideal gas of rigid rotors with unscaled harmonic vibrations, in one conformer. The entropy of modes under about 100 cm⁻¹ is damped by Grimme's formula. All the methods share these terms, and the spin–orbit shift.", "charges_and_bond_orders": "Intrinsic charges come from the DFT code's own form of intrinsic atomic orbitals, and bond orders are Wiberg–Mayer indices in similar orbitals.", "rates": "A channel with a saddle has transition-state theory's rate, with no tunnelling. One without is a rough ceiling, as no path was calculated: the equilibrium constant, times the rate at which its products would rejoin at every collision of hard spheres 5 Å across. That ceiling and kT/h cap every channel. A barrier to rejoining, a change of spin or the need to line up can make the real rate lower by powers of ten. Each is then slowed to 100 Pa of N2 by Lindemann and Hinshelwood's formula, with strong collisions and harmonic states. They're forward rates alone, and an error of 10 kJ/mol changes one 8-fold at 300 °C. The shared entropies' error can be tenfold too, and isn't in the spread."}, "check_against_measurements": "On 36 measured main-group bond enthalpies (nearly all to H, halogens or alkyls, and none of them to Ga or In), ωB97M-V is off by a mean of 10 kJ/mol (3.1%), and passes the marks that were set beforehand. Those had too few cases like this molecule's fastest channel to check it. Against 5 measured rates of silanes' and aluminium alkyls' eliminations at high pressure, the rates were off by a mean factor of 18.1 in ωB97M-V, 19.8 in PBE0-D3(BJ) and 86.0 in r²SCAN-D4. As free-energy barriers, in ωB97M-V, 8 differences between them of over 0.2 eV (0.68 on average) were 29% off, and 100% had the right sign. So ωB97M-V missed our pass mark (tenfold, with differences under 50% off and 85% right in sign). No transition metal's rate was checked, nor the slowing at low pressure.", "searched": {"starts_of_the_molecule": 16, "channels_ranked_by_the_learned_potential": 2, "saddles_sought": 0, "saddles_that_it_found": 0}, "channels": [{"reaction": "BF3 → BF2 + F", "how": "a covalent bond breaks", "products_less_the_molecule": {"enthalpy_at_298_K_kJ_per_mol": {"ωB97M-V": 712.7, "PBE0-D3(BJ)": 691.0, "r²SCAN-D4": 692.6, "ωB97M(2)": 705.4, "CCSD(T)": 710.5}, "agreement": "They agree on its sign, and span 22 kJ/mol, or 3% of ωB97M-V's.", "the_same_in_plane_waves": {"rev-vdW-DF2": 710.6, "r²SCAN+rVV10": 695.8, "optB88-vdW": 703.9, "RPBE": 670.2}, "spin–orbit_shift_within_those_kJ_per_mol (only degenerate radicals' and atoms' first-order lowering)": -1.7, "PBE0-D3(BJ)_entropy_at_298_K_and_1_bar_J_per_mol_K": 151}, "ceiling_on_the_forward_rate_at_300_°C": {"log10_per_s_in_100_Pa_of_N2": {"ωB97M-V": -51.0, "PBE0-D3(BJ)": -49.1, "r²SCAN-D4": -49.3, "ωB97M(2)": -50.4, "CCSD(T)": -50.8}, "in_ωB97M-V": {"at_high_pressure": {"log10_per_s": -47.0, "Arrhenius_energy_kJ_per_mol": 712, "log10_of_the_prefactor_per_s": 17.9}, "log10_of_the_share_of_10_Pa_of_this_reactant_that_this_step_alone_would_split_at_equilibrium": -26.5}}}], "these_channels_together": {"conditions": "10 Pa of the vapour in 100 Pa of N2. In ωB97M-V at 300 °C the fastest is BF3 → BF2 + F, which has only a ceiling. It's for single molecules, with no oligomer counted.", "fastest_of_them_at_300_°C": "the same in every method", "log10_of_the_ceiling_on_the_forward_rate_per_s": {"100 °C": {"ωB97M-V": -85.4, "PBE0-D3(BJ)": -82.4, "r²SCAN-D4": -82.7, "ωB97M(2)": -84.4, "CCSD(T)": -85.1}, "200 °C": {"ωB97M-V": -64.6, "PBE0-D3(BJ)": -62.2, "r²SCAN-D4": -62.4, "ωB97M(2)": -63.8, "CCSD(T)": -64.3}, "300 °C": {"ωB97M-V": -51.0, "PBE0-D3(BJ)": -49.1, "r²SCAN-D4": -49.3, "ωB97M(2)": -50.4, "CCSD(T)": -50.8}, "400 °C": {"ωB97M-V": -41.6, "PBE0-D3(BJ)": -39.9, "r²SCAN-D4": -40.1, "ωB97M(2)": -41.0, "CCSD(T)": -41.4}}, "spread_across_methods_in_powers_of_ten": {"100 °C": 3.0, "200 °C": 2.3, "300 °C": 1.9, "400 °C": 1.6}, "°C_at_which_the_ceiling_on_the_forward_rate_reaches_0.01_per_s": {"ωB97M-V": "over 800", "PBE0-D3(BJ)": "over 800", "r²SCAN-D4": "over 800", "ωB97M(2)": "over 800", "CCSD(T)": "over 800"}, "°C_at_which_BF3 → BF2 + F_alone_would_split_1%_of_10_Pa_of_its_reactant_at_equilibrium": {"ωB97M-V": "over 800", "PBE0-D3(BJ)": "over 800", "r²SCAN-D4": "over 800", "ωB97M(2)": "over 800", "CCSD(T)": "over 800"}}, "species": [{"species": "BF3", "spin_in_ωB97M-V": "singlet", "in_PBE0-D3(BJ)": {"bond_lengths_Å": {"B–F": [1.31]}, "dipole_moment_D": 0.0, "highest_filled_level_eV": -12.24, "orbital_gap_eV": 11.96, "zero_point_energy_kJ_per_mol": 32.9, "entropy_at_298_K_J_per_mol_K": 255, "atoms_Å": "F 0.000 0.000 0.000; B 1.040 -0.590 -0.538; F 1.200 -1.885 -0.407; F 1.921 0.115 -1.207"}}, {"species": "F", "spin_in_ωB97M-V": "doublet"}, {"species": "BF2", "spin_in_ωB97M-V": "doublet", "in_PBE0-D3(BJ)": {"bond_lengths_Å": {"B–F": [1.31]}, "atoms_Å": "F 0.000 0.000 0.000; B 1.117 0.385 -0.557; F 1.171 0.686 -1.827"}}], "relaxed_again_in_plane_waves": {"method": "From the same search, relaxed in rev-vdW-DF2 with the spin held, and with vibrations by finite differences. Its entropy is harmonic, at 1 bar, with softer modes raised to 50 cm⁻¹.", "species": [{"species": "BF3", "in_rev-vdW-DF2": {"spin": "singlet", "entropy_at_298_K_J_per_mol_K": 255, "wavenumbers_cm⁻¹_(imaginary_as_negative)": "459 459 662 858 1411 1411"}}]}, "run_times": ["search over shapes, conformers and spins, with the learned potential OrbMol-v2, 2 runs (3 to 4 atoms): 9 to 12 s each on 4 vCPUs (AMD EPYC, Intel Xeon).", "rev-vdW-DF2 relaxations and vibrations in plane waves, in the DFT code (4 atoms): 130 s on 8 vCPUs (AMD EPYC).", "single points in four functionals in plane waves, in the DFT code, 4 runs (1 to 4 atoms): 52 to 77 s each on 8 vCPUs (AMD EPYC).", "PBE0-D3(BJ) relaxations and vibrations, in the DFT code, 3 runs (1 to 4 atoms): 5 to 29 s each on 4 vCPUs (AMD EPYC).", "single points in four functionals, with PBE0's charges and bond orders, in the DFT code, 3 runs (1 to 4 atoms): 7 to 18 s each on 4 vCPUs (AMD EPYC).", "survey of the ways to fall apart, with the learned potential OrbMol-v2 (4 atoms): 18 s on 4 vCPUs (Intel Xeon).", "CCSD(T) in a triple-zeta basis, and MP2 in a quadruple-zeta one, in the DFT code, 3 runs (1 to 4 atoms): 4 to 10 s each on 4 vCPUs (AMD EPYC)."]}